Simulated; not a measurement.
{"title": "Oxidant's insertion, on hydroxylated α-Al₂O₃(0001), with 15.3 bridging OH per nm²: first AlMe₃ monomer binds at O–H and loses Me as CH₄; and in this step O₃ enters the grafted atom's bond to Me", "sort": "oxidant's insertion", "process": "Steps of this sort occur in a co-reactant's half-cycle of atomic layer deposition. These molecules and this surface are one of many combinations that were calculated for comparison, and need not be a working process.", "equation": "O–AlMe₂* + O₃ → O–AlMe(OOOMe)*", "notation": "A star marks what is bound to the surface. The atoms before a grafted atom count the surface's hydrogens that its ligands have taken, and it may be bonded to more. Me is methyl.", "surface": "hydroxylated α-Al₂O₃(0001), with 15.3 bridging OH per nm², carrying the product of O–H* + AlMe₃ → O–AlMe₂* + CH₄. Its Al atom is bonded to one O and one OH of the face's own", "molecules": ["AlMe₃, trimethylaluminium (TMA)", "O₃, ozone"], "series": [{"series": "on several surfaces: first AlMe₃ monomer binds at X–H and loses Me as CH₄; and in this step O₃ enters the grafted atom's bond to Me", "what_changes": "the surface", "here": "hydroxylated α-Al₂O₃(0001), with 15.3 bridging OH per nm²"}, {"series": "on hydroxylated α-Al₂O₃(0001), with 15.3 bridging OH per nm²: first AlL₃ binds at O–H and loses L as HL; and in this step O₃ enters the grafted atom's bond to L", "what_changes": "the ligand L", "here": "Me"}, {"series": "on hydroxylated α-Al₂O₃(0001), with 15.3 bridging OH per nm²: first a precursor of Al binds at O–H and loses Me as CH₄; and in this step O₃ enters the grafted atom's bond to Me", "what_changes": "the rest of the precursor", "here": "AlMe₃ monomer"}], "method": {"slab": "The slab was cut from the bulk crystal, with 4 Al–O₃–Al layers, of which the lowest is held. Each outer Al was replaced by three H. Its back is bare and relaxed. The cell has r²SCAN+rVV10's own lattice constants. For this record DFT relaxed all but the 35 held atoms of the slab's 162 (Al₅₀C₂H₂₆O₈₄), in a periodic cell of 12.58 by 12.58 Å at 120° (1.37 nm²) that is 25 Å high.", "dft": "Plane-wave PAW DFT in our DFT code, with a cutoff of 540 eV (around which the plane waves fade out), the Γ point alone, Gaussian smearing of 0.01 eV and a dipole correction. Each gas is one molecule in a box, at the same cutoff. Structures were converged on r²SCAN+rVV10's own forces, to 0.03 eV/Å unless a doubt says otherwise, by our optimiser, in which a learned potential only chooses the next point. Each energy is then a single point with a search for lower electronic states, magnetic ones included. The values in HSE06-D3(BJ), rev-vdW-DF2, RPBE and ωB97M-V are such single points on r²SCAN+rVV10's structures, and not those methods' own minima or saddles. RPBE has no dispersion term, so can put a state that dispersion binds, as it does a large adsorbed molecule, far too high.", "search": "Paths were searched with the potential PET-MAD (PET-MAD-S 1.6, learned from r²SCAN without spin), with D3(BJ) added. From 2 choices of reacting atoms it relaxed 328 poses with the bonds half made, tried to climb from 47 of them to saddles, and drove the bonds from 30 other starts, and found 34 paths, repeats included. A second learned potential made 149 further searches for saddles and relaxed 200 poses of the adsorbed gas. 5 of the lowest paths were then tried in DFT. Each saddle has a negative curvature in DFT, and was followed down on both sides. A lower path, or another reaction altogether, may exist. Any barrier between the gas and the path's start wasn't searched for in DFT.", "zero_point_terms": "They are harmonic, from the vibrations of 15 atoms at and around the reacting bonds, with all the others held. Each is for r²SCAN+rVV10's own states, and needn't suit a method whose value is between others."}, "known_errors": ["This sort of step hasn't been checked against measurements. Where 17 of our saddles' energies from the gas were set against experiments, mostly for small molecules on silicon and metals, r²SCAN+rVV10 was off by 0.38 eV on average (70% of their mean size), and too low in 16. On the same structures the error was 0.30 eV (55%) in rev-vdW-DF2, 0.28 eV (51%) in RPBE.", "In 97 random steps of this kind, searched with one potential, a second search with twice the tries found a path more than 0.1 eV lower, or one with no barrier, in 16, where barriers averaged 0.9 eV. Three slower ones hadn't ended, and neither search can find a mechanism that wasn't among its routes.", "On our structures, mostly of non-metals, VASP's single points repeated 133 of r²SCAN+rVV10's barriers to 0.008 eV on average (1% of their mean size), and 159 reaction energies to 0.012 eV (1%). A finer k-mesh moved such values by under 0.01 eV on average (under 1%), and by 0.17 eV at most.", "Energies are electronic ones, extrapolated to no smearing, with no zero-point, thermal or entropy terms and no spin–orbit coupling. They hold for this slab and coverage, and the slab's size wasn't varied for this case."], "doubts": ["Ozone is partly a diradical, which one determinant describes poorly, so its barriers are less sure than the others'.", "Some of these results are doubtful; see the notes after them."], "reacting_bonds": {"site_and_mechanism": "with an end oxygen going to each atom", "bonds_to_form": ["Al154–O163", "C155–O165"], "bonds_to_break": ["Al154–C155"]}, "outcome": "Two saddles were found on the path.", "values": [{"quantity": "barrier", "definition": "The energy of saddle 1 less that of the path's start. It's the path's largest rise from a minimum to a later saddle. In rev-vdW-DF2, another of the path's saddles or minima gives a larger value, which is the one given.", "eV": {"r²SCAN+rVV10": 0.24, "HSE06-D3(BJ)": 0.31, "rev-vdW-DF2": 0.19, "RPBE": 0.24, "ωB97M-V": 0.37}, "agreement": "The slab's 4 methods with dispersion span 0.18 eV, or 75% of r²SCAN+rVV10's value.", "zero_point_term_to_add_eV": {"r²SCAN+rVV10": 0.01}}, {"quantity": "saddle's energy from the gas", "definition": "The energy of saddle 1 less that of the reactants apart. It's negative where the saddle lies below the gas's level. In rev-vdW-DF2, another of the path's saddles or minima gives a larger value, which is the one given.", "eV": {"r²SCAN+rVV10": -1.36, "HSE06-D3(BJ)": -1.0, "rev-vdW-DF2": -0.94, "RPBE": -0.21, "ωB97M-V": -1.02}, "agreement": "The slab's 4 methods with dispersion agree on the sign, and span 0.42 eV, or 31% of r²SCAN+rVV10's value. RPBE, without dispersion, has the same sign as r²SCAN+rVV10.", "zero_point_term_to_add_eV": {"r²SCAN+rVV10": 0.01}}, {"quantity": "reverse barrier", "definition": "The energy of saddle 1 less that of the path's end. It's the largest such rise on the way back from the path's end. In rev-vdW-DF2, another of the path's saddles or minima gives a larger value, which is the one given.", "eV": {"r²SCAN+rVV10": 2.18, "HSE06-D3(BJ)": 2.49, "rev-vdW-DF2": 2.31, "RPBE": 2.36, "ωB97M-V": 2.74}, "agreement": "The slab's 4 methods with dispersion span 0.56 eV, or 26% of r²SCAN+rVV10's value.", "zero_point_term_to_add_eV": {"r²SCAN+rVV10": -0.17}}, {"quantity": "adsorption energy, with the surface already a radical", "definition": "The energy of the path's start less that of the reactants apart. In that state the surface already has unpaired spins, so the gas isn't merely adsorbed. Only places near the reacting sites were searched.", "eV": {"r²SCAN+rVV10": -1.6, "HSE06-D3(BJ)": -1.31, "rev-vdW-DF2": -1.12, "RPBE": -0.45, "ωB97M-V": -1.4}, "agreement": "The slab's 4 methods with dispersion agree on the sign, and span 0.48 eV, or 30% of r²SCAN+rVV10's value. RPBE, without dispersion, has the same sign as r²SCAN+rVV10.", "zero_point_term_to_add_eV": {"r²SCAN+rVV10": 0.0}}, {"quantity": "reaction energy", "definition": "The energy of the path's end less that of the reactants apart. It's negative where the step releases energy. The product is the minimum in which this path ends, and may not be the lowest.", "eV": {"r²SCAN+rVV10": -3.55, "HSE06-D3(BJ)": -3.49, "rev-vdW-DF2": -3.25, "RPBE": -2.57, "ωB97M-V": -3.76}, "agreement": "The slab's 4 methods with dispersion agree on the sign, and span 0.51 eV, or 14% of r²SCAN+rVV10's value. RPBE, without dispersion, has the same sign as r²SCAN+rVV10.", "zero_point_term_to_add_eV": {"r²SCAN+rVV10": 0.18}}, {"quantity": "reaction energy to the lowest product found", "definition": "The same equation's energy, to the lowest product of a separate search over sites and conformers, which a learned potential proposed and DFT relaxed. No path to that product was calculated. This case's series take this value. Its route or site, before it relaxed: with an end oxygen going to each atom. In it Al154 is bonded to O114, O163, O128, C159 and O121; C155 is bonded to H156, H157, H158 and O165; O163 is bonded to O164 and Al154; O165 is bonded to C155 and O164.", "eV": {"r²SCAN+rVV10": -3.84, "HSE06-D3(BJ)": -3.78, "rev-vdW-DF2": -3.54, "RPBE": -2.79, "ωB97M-V": -4.05}, "agreement": "The slab's 4 methods with dispersion agree on the sign, and span 0.51 eV, or 13% of r²SCAN+rVV10's value. RPBE, without dispersion, has the same sign as r²SCAN+rVV10."}], "rate_constants": {"about": "log₁₀ of rates in s⁻¹ over one saddle at one site, by harmonic transition-state theory. Each takes its method's energies, and r²SCAN+rVV10's quantum vibrations of the atoms that the zero-point terms cover, with those under 50 cm⁻¹ raised to that. The spread is that of the methods with dispersion. It isn't the whole error, since tunnelling, other paths, anharmonic motion and the other atoms' entropy are left out. None is given where a barrier is too low for the theory, or from a molecule that the method binds by under 3kT. They haven't been checked against measurements, and aren't rates of growth or etching.", "tables": [{"of": "From the path's start over saddle 1. The molecule can desorb instead, so this doesn't rank gases by how readily they react. In rev-vdW-DF2 another saddle or minimum gives a larger rise, so there the step is probably slower.", "rates": [{"celsius": 100, "log10_per_second": {"r²SCAN+rVV10": 8.6, "HSE06-D3(BJ)": 7.8, "rev-vdW-DF2": 10.3, "RPBE": 8.6, "ωB97M-V": 6.8}, "spread_in_decades": 3.5}, {"celsius": 200, "log10_per_second": {"r²SCAN+rVV10": 9.3, "HSE06-D3(BJ)": 8.6, "rev-vdW-DF2": 10.6, "RPBE": 9.3, "ωB97M-V": 7.9}, "spread_in_decades": 2.7}, {"celsius": 300, "log10_per_second": {"r²SCAN+rVV10": 9.8, "HSE06-D3(BJ)": 9.2, "rev-vdW-DF2": 10.8, "RPBE": 9.8, "ωB97M-V": 8.6}, "spread_in_decades": 2.2}, {"celsius": 400, "log10_per_second": {"r²SCAN+rVV10": 10.1, "HSE06-D3(BJ)": 9.6, "rev-vdW-DF2": 11.0, "RPBE": 10.1, "ωB97M-V": 9.1}, "spread_in_decades": 1.9}]}, {"of": "Backwards from the path's end over saddle 1. In rev-vdW-DF2 another saddle or minimum gives a larger rise, so there the step is probably slower.", "rates": [{"celsius": 100, "log10_per_second": {"r²SCAN+rVV10": -14.6, "HSE06-D3(BJ)": -18.7, "rev-vdW-DF2": -15.3, "RPBE": -17.0, "ωB97M-V": -22.0}, "spread_in_decades": 7.4}, {"celsius": 200, "log10_per_second": {"r²SCAN+rVV10": -8.6, "HSE06-D3(BJ)": -11.9, "rev-vdW-DF2": -9.3, "RPBE": -10.6, "ωB97M-V": -14.5}, "spread_in_decades": 5.9}, {"celsius": 300, "log10_per_second": {"r²SCAN+rVV10": -4.8, "HSE06-D3(BJ)": -7.4, "rev-vdW-DF2": -5.3, "RPBE": -6.3, "ωB97M-V": -9.6}, "spread_in_decades": 4.8}, {"celsius": 400, "log10_per_second": {"r²SCAN+rVV10": -2.0, "HSE06-D3(BJ)": -4.3, "rev-vdW-DF2": -2.4, "RPBE": -3.4, "ωB97M-V": -6.1}, "spread_in_decades": 4.1}]}]}, "notes": ["rev-vdW-DF2's values are less sure, since the program warned of the path's start (changed order).", "RPBE's values are less sure, since the program warned of the path's start (changed order)."], "states": {"about": "All of these are r²SCAN+rVV10's, unless a key names another method. An atom's number is its place in the cell, and a bonded neighbour is any atom within about 1.3 times the sum of the covalent radii, which at a saddle can be a mere contact. Energies count from the surface before the step, with any arriving gas far away. An imaginary wavenumber is from DFT's curvature along a direction that the optimiser's model gave, so its size is a lower limit. Atoms' moments are Hirshfeld's. A slab's gap and edges are those of the whole thin slab at its k-points, surface states and underside included, so they aren't the material's own. Where a molecule has no bound empty level, its LUMO is a state of its box. The dipole is the whole cell's, and is positive where its positive end is on top.", "in_order": [{"state": "the surface before the step", "is": "a minimum", "lengths_Å": {"Al154–C155": 1.99}, "bonded_neighbours_Å": {"Al154": "O114 1.78, O128 1.89, C155 1.99, C159 2.01", "C155": "H158 1.09, H157 1.10, H156 1.10, Al154 1.99"}, "bader_charges_e": {"Al154": 2.47, "C155": -0.7}, "gap_eV": {"r²SCAN+rVV10": 5.01, "HSE06-D3(BJ)": 5.56}, "band_edges_from_the_vacuum_eV": {"r²SCAN+rVV10": {"highest_filled": -5.92, "lowest_empty": -0.91}, "HSE06-D3(BJ)": {"highest_filled": -6.51, "lowest_empty": -0.95}}, "dipole_e_Å": 0.41}, {"state": "the arriving gas", "is": "a molecule of O₃", "bonded_neighbours_Å": {"O163": "O164 1.27", "O165": "O164 1.27"}, "bader_charges_e": {"O163": -0.1, "O165": -0.1}, "moments_muB": {"molecule": 0.0, "O163": 0.34, "O165": -0.34}, "homo_lumo_gap_eV": {"r²SCAN+rVV10": 2.37, "HSE06-D3(BJ)": 4.42}}, {"state": "the path's start", "is": "a minimum", "energy_eV": -1.6, "lengths_Å": {"Al154–O163": 1.89, "C155–O165": 4.12, "Al154–C155": 2.0}, "bonded_neighbours_Å": {"Al154": "O114 1.81, O163 1.89, O128 1.92, O121 2.09, C155 2.00, C159 2.55", "C155": "H158 1.09, H156 1.10, H157 1.10, Al154 2.00", "O163": "O164 1.43, Al154 1.89", "O165": "O164 1.29"}, "bader_charges_e": {"Al154": 2.52, "C155": -0.64, "O163": -0.69, "O165": -0.27, "sum over the atoms from the gas": -0.89}, "moments_muB": {"cell": 2.0, "C159": 0.67, "O165": 0.48, "O164": 0.4, "O163": 0.12}, "gap_eV": {"r²SCAN+rVV10": 1.93, "HSE06-D3(BJ)": 3.17}, "dipole_e_Å": 0.1, "other_bonds_since_the_reactants": "O121–Al154 formed, and Al154–C159 parted"}, {"state": "saddle 1", "is": "a saddle", "energy_eV": -1.36, "lengths_Å": {"Al154–O163": 1.91, "C155–O165": 3.2, "Al154–C155": 2.17}, "angles_deg": {"C155–Al154–O163": 94, "Al154–C155–O165": 71}, "imaginary_wavenumber_per_cm": 43, "bonded_neighbours_Å": {"Al154": "O114 1.81, O163 1.91, O121 2.00, O128 2.01, C159 2.11, C155 2.17", "C155": "H158 1.08, H156 1.09, H157 1.09, Al154 2.17", "O163": "O164 1.42, Al154 1.91", "O165": "O164 1.29"}, "bader_charges_e": {"Al154": 2.52, "C155": -0.4, "O163": -0.67, "O165": -0.28, "sum over the atoms from the gas": -0.91}, "moments_muB": {"cell": -2.0, "O165": -0.45, "C155": -0.4, "O164": -0.38, "C159": -0.31}, "gap_eV": {"r²SCAN+rVV10": 1.69, "HSE06-D3(BJ)": 2.6}, "dipole_e_Å": 0.05, "other_bonds_since_the_reactants": "O121–Al154 formed"}, {"state": "intermediate 1", "is": "a minimum", "energy_eV": -1.52, "lengths_Å": {"Al154–O163": 1.82, "C155–O165": 3.84, "Al154–C155": 3.89}, "other_bonds_since_the_reactants": "O121–Al154 formed, and O128–Al154 parted"}, {"state": "saddle 2", "is": "a saddle", "energy_eV": -1.38, "lengths_Å": {"Al154–O163": 1.81, "C155–O165": 2.91, "Al154–C155": 4.6}, "angles_deg": {"C155–Al154–O163": 49, "Al154–C155–O165": 57}, "imaginary_wavenumber_per_cm": 48, "bonded_neighbours_Å": {"Al154": "O114 1.75, O163 1.81, O121 1.93, O128 2.36, C159 1.97", "C155": "H158 1.08, H156 1.08, H157 1.08", "O163": "O164 1.48, Al154 1.81", "O165": "O164 1.27"}, "bader_charges_e": {"Al154": 2.52, "C155": -0.13, "O163": -0.78, "O165": -0.2, "sum over the atoms from the gas": -0.94}, "moments_muB": {"cell": 0.0, "C155": 0.75, "O165": -0.5, "O164": -0.38}, "gap_eV": {"r²SCAN+rVV10": 2.3, "HSE06-D3(BJ)": 3.55}, "dipole_e_Å": -0.09, "other_bonds_since_the_reactants": "O121–Al154 formed, and O128–Al154 parted"}, {"state": "the path's end", "is": "a minimum", "energy_eV": -3.55, "lengths_Å": {"Al154–O163": 1.82, "C155–O165": 1.42, "Al154–C155": 4.57}, "bonded_neighbours_Å": {"Al154": "O114 1.77, O163 1.82, O128 1.99, O121 2.11, C159 1.97", "C155": "H158 1.09, H156 1.09, H157 1.10, O165 1.42", "O163": "O164 1.44, Al154 1.82", "O165": "C155 1.42, O164 1.43"}, "bader_charges_e": {"Al154": 2.52, "C155": 0.53, "O163": -0.78, "O165": -0.56, "sum over the atoms from the gas": -1.49}, "gap_eV": {"r²SCAN+rVV10": 4.18, "HSE06-D3(BJ)": 5.14}, "dipole_e_Å": 0.1, "other_bonds_since_the_reactants": "O121–Al154 formed"}]}, "structures": {"about": "Positions in Å of the reacting groups and the atoms that hold them, with the vacuum along +z. The slab is periodic in its plane, so two bonded atoms may be printed a cell apart. The minima and saddles are r²SCAN+rVV10's.", "the path's start": "O114 1.60 6.56 12.60; O121 0.72 4.33 12.65; O128 3.25 4.66 12.68; Al154 1.99 5.39 13.92; C155 3.10 6.40 15.25; H156 3.00 7.49 15.13; H157 4.16 6.14 15.11; H158 2.87 6.17 16.29; C159 0.09 6.22 15.41; O163 1.73 3.77 14.86; O164 2.93 3.44 15.57; O165 3.39 2.29 15.20", "saddle 1": "O114 1.60 6.56 12.58; O121 0.71 4.31 12.68; O128 3.20 4.67 12.67; Al154 1.82 5.38 13.95; C155 2.99 6.64 15.27; H156 2.82 7.66 14.97; H157 3.93 6.18 14.95; H158 2.80 6.44 16.32; C159 0.34 6.03 15.30; O163 2.03 3.82 15.03; O164 3.22 3.05 15.12; O165 4.33 3.73 15.11", "saddle 2": "O114 1.58 6.62 12.58; O121 0.68 4.31 12.76; O128 3.14 4.68 12.55; Al154 1.49 5.56 13.98; C155 4.89 8.20 15.59; H156 4.03 8.69 15.15; H157 5.79 8.03 15.01; H158 4.84 7.86 16.61; C159 0.10 6.04 15.30; O163 2.74 5.23 15.24; O164 4.10 4.74 14.90; O165 4.99 5.29 15.62", "the path's end": "O114 1.60 6.59 12.60; O121 0.74 4.30 12.60; O128 3.19 4.63 12.71; Al154 1.87 5.46 13.95; C155 5.16 7.46 16.40; H156 4.11 7.72 16.55; H157 5.62 8.12 15.66; H158 5.70 7.53 17.34; C159 0.52 5.09 15.33; O163 3.13 5.89 15.18; O164 4.52 5.94 14.80; O165 5.28 6.11 16.01"}, "notes_on_the_results": {"doubts": ["In the path's start the surface's own atoms have moments of 1.0 μB in all, where they had almost none. So an electron has already passed, or a bond has opened, and any value that counts from that state isn't from the unreacted gas.", "Another proposed path, which might be lower, came to nothing in DFT. A fragment took another site first.", "One of the potential's lowest adsorbed complexes reacted as DFT relaxed it, by this step or another, so there may be a way with no barrier, or a deeper well before the saddle.", "The total spin changes between the reactants apart and the path's start. The crossing between the spin states wasn't calculated, and may lie higher or slow the step.", "The total spin changes between saddle 1 and intermediate 1. The crossing between the spin states wasn't calculated, and may lie higher or slow the step.", "The program warned of the electronic state or energy of the path's start (changed order).", "The program warned of the electronic state or energy of saddle 1 (uncompensated moments)."]}, "run_times": ["search for the lowest product with the learned potential PET-MAD and D3(BJ), 2 runs (165 to 167 atoms): 655 to 1,157 s each on 16 vCPUs (AMD EPYC).", "first guesses at the step's saddles with the learned potential PET-MAD and D3(BJ), 3 runs (165 to 167 atoms): 629 to 858 s each on 16 vCPUs (AMD EPYC).", "relaxations with a learned potential, and not DFT, 4 runs (162 to 165 atoms): 44 to 89 s each on one shared H100.", "checks of the proposed structures with the learned potential PET-MAD and D3(BJ), 4 runs (165 to 167 atoms): 36 to 361 s each on 8 vCPUs (AMD EPYC, Intel Xeon).", "r²SCAN+rVV10 relaxation in our DFT code, with the learned potential PET-MAD choosing the steps, 19 runs (154 to 165 atoms): 33 to 1,026 s each on 16 vCPUs (AMD EPYC, Intel Xeon).", "r²SCAN+rVV10 single point in our DFT code, with a search for lower electronic states, 24 runs (154 to 165 atoms): 41 to 338 s each on 16 vCPUs (AMD EPYC, Intel Xeon).", "r²SCAN+rVV10 relaxation of a molecule in our DFT code, with the learned potential PET-MAD choosing the steps, 3 runs (3 to 13 atoms): 18 to 55 s each on 8 vCPUs (AMD EPYC).", "r²SCAN+rVV10 single point of a molecule in our DFT code, with a search for lower electronic states, 3 runs (3 to 13 atoms): 31 to 55 s each on 8 vCPUs (AMD EPYC).", "search for the step's paths with the learned potential PET-MAD and D3(BJ), 2 runs (165 atoms): 5,126 to 7,383 s each on 16 vCPUs (AMD EPYC, Intel Xeon).", "searches for saddles and their ends with a learned potential, and not DFT, 6 runs (165 atoms): 38 to 839 s each on one shared H100.", "turning groups about their bonds, with no energies, 2 runs: 2 s each on 4 vCPUs (AMD EPYC).", "r²SCAN+rVV10 search for saddles and their ends in our DFT code, with the learned potential PET-MAD choosing the steps, 4 runs (165 atoms): 3,867 to 21,110 s each on 16 vCPUs (AMD EPYC).", "rev-vdW-DF2 single point of a molecule in our DFT code, with a search for lower electronic states (3 atoms): 19 s on 8 vCPUs (AMD EPYC).", "RPBE single point of a molecule in our DFT code, with a search for lower electronic states (3 atoms): 10 s on 8 vCPUs (AMD EPYC).", "HSE06-D3(BJ) single point of a molecule in our DFT code, with a search for lower electronic states (3 atoms): 12 s on 8 vCPUs (AMD EPYC).", "ωB97M-V single point of a molecule in our DFT code, with a search for lower electronic states (3 atoms): 31 s on 8 vCPUs (AMD EPYC).", "rev-vdW-DF2 single point in our DFT code, with a search for lower electronic states, 4 runs (162 to 165 atoms): 43 to 153 s each on 16 vCPUs (AMD EPYC).", "RPBE single point in our DFT code, with a search for lower electronic states, 4 runs (162 to 165 atoms): 30 to 75 s each on 16 vCPUs (AMD EPYC).", "HSE06-D3(BJ) single point in our DFT code, with a search for lower electronic states, 3 runs (162 to 165 atoms): 15 to 29 s each on one H200.", "ωB97M-V single point in our DFT code, with a search for lower electronic states, 2 runs (162 to 165 atoms): 23 to 24 s each on one H200.", "r²SCAN+rVV10 force constants by finite differences in our DFT code, 7 runs (162 to 165 atoms): 668 to 6,876 s each on 16 vCPUs (AMD EPYC, Intel Xeon).", "r²SCAN+rVV10 force constants by finite differences in our DFT code (3 atoms): 103 s on 8 vCPUs (AMD EPYC).", "HSE06-D3(BJ) single point in our DFT code, with a search for lower electronic states (165 atoms): 479 s on 16 vCPUs (Intel Xeon).", "ωB97M-V single point in our DFT code, with a search for lower electronic states (165 atoms): 1,347 s on 16 vCPUs (Intel Xeon).", "rev-vdW-DF2 single points on 4 structures in our DFT code, with a search for lower electronic states (165 atoms): 694 s on 16 vCPUs (Intel Xeon).", "RPBE single points on 4 structures in our DFT code, with a search for lower electronic states (165 atoms): 377 s on 16 vCPUs (Intel Xeon).", "HSE06-D3(BJ) single points on 4 structures in our DFT code, with a search for lower electronic states (165 atoms): 2,975 s on 16 vCPUs (Intel Xeon).", "ωB97M-V single points on 4 structures in our DFT code, with a search for lower electronic states (165 atoms): 4,909 s on 16 vCPUs (Intel Xeon)."]}